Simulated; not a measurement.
{"formula": "Cs2RbCrCl6", "space_group": "Fm-3m", "property": "magnetic ground state among collinear orders", "method": {"name": "r²SCAN+U+rVV10 (U = 1 eV on Cr)", "program": "dft", "known_error": "On oxides and halides with a U in our tests, it told rightly whether a magnet has a net moment or is an antiferromagnet in 158 of 184, missed measured ordered moments by 0.3 μB on average, and gave an order to 10 of 11 that really have none. Its competing phases and elements may have used any of our builds. Put on one zero, their energies agreed within 0.13 meV per atom in nine of ten, but about one magnetic run in fifty ended in another state."}, "notes": ["The moments are spins alone, and a site's is that within a sphere whose radius is about 0.4 of its atom's shortest bond.", "In our tests on five chlorides and bromides, the gap in r²SCAN with a U was up to 1.5 eV too narrow."], "caution": "Some of these results are doubtful; see the notes after them.", "structure": {"cell": {"a": 10.765}, "sites": [["Cs", "8c", 0.25, 0.25, 0.25], ["Rb", "4a", 0, 0, 0], ["Cr", "4b", 0.5, 0.5, 0.5], ["Cl", "24e", 0.2816, 0, 0]], "relaxed_in": "r²SCAN+U+rVV10 (U = 1 eV on Cr)", "starting_structure": "a calculated one from the Alexandria database"}, "values": {"magnetic_order": "antiferromagnetic", "kind_of_order_is_decided_in_this_method": true, "net_moment_μB_per_formula_unit": 0.0, "site_moments_μB": {"Cr": [2.73, -2.73]}, "list_of_orders": [{"order": "the ground state's order (spins opposed in half of the Cr–Cr pairs at 7.61 Å)", "energy_meV_per_magnetic_atom": -0.6}, {"order": "spins opposed in 2/3 of the Cr–Cr pairs at 7.61 Å", "energy_meV_per_magnetic_atom": -0.5}, {"order": "parallel spins", "energy_meV_per_magnetic_atom": 0}, {"order": "no moments", "energy_meV_per_magnetic_atom": 3621}]}, "ground_state": {"method": "r²SCAN+U+rVV10", "program": "dft", "energy_above_hull_meV_per_atom": 11}, "notes_on_the_results": {"notes": ["By their coarse meshes of k-points, the list's energies can be several meV off.", "Spins are opposed in half of the Cr–Cr pairs at 7.61 Å and in all at 10.77 Å. The spins form alternating (111) layers, 6.2 Å apart. With its spins parallel, the net moment is 3.00 μB per formula unit, which counts the spin outside the spheres too. The spins lie 7.6 Å or more apart and hardly couple, so they would be paramagnetic at all but the lowest temperatures.", "This is the lowest state found from four collinear starts. The list's distances and energies, per Cr, are from rougher runs with fewer k-points, on the structure relaxed from parallel spins. With the full k-points, and relaxed only where that promised a gain, this state lies 0.6 meV per Cr below parallel spins. Relaxing this order promised next to no gain, so its structure is the one to which the parallel start relaxed. In the list, the state at +3621 is a metal."]}}